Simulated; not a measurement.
{"formula": "LiPaPd2As2", "space_group": "P-3m1", "property": "Bader charges", "method": {"name": "r²SCAN, with Bader's analysis of the density", "program": "our DFT code", "known_error": "In our tests on over 100 crystals, our DFT code's and VASP's mean charges of an element differed by 0.01 e in the median, and by about 0.3 e at most, in perchlorates, where our DFT code's match a calculation with all the electrons."}, "notes": ["A Bader charge is not an oxidation state: in a salt it's usually smaller, and in an alloy it also counts how the atoms share the space.", "Our own script averages the atoms' charges, and gives any maximum of the density on a bond between two like atoms of a non-metal or metalloid to those atoms.", "The values leave out spin–orbit coupling.", "The remaining notes are on the crystal's structure and ground state.", "Few compounds of Pa have been made, so a missing competing phase is likelier than usual.", "The ground state's two gaps alone don't show whether spin–orbit coupling has inverted the bands.", "With spin–orbit coupling a gap in r²SCAN is usually too narrow, unless the bands are inverted, so it needn't be nearer the real one than the gap without."], "caution": "The crystal's structure or ground state is in some doubt; see the notes after the results.", "values": {"mean_charges_e": {"Li": 0.86, "Pa": 1.81, "Pd": -0.5, "As": -0.84}, "mean_basin_volumes_Å3": {"Li": 3.2, "Pa": 20.6, "Pd": 19.5, "As": 20.4}}, "structure": {"cell": {"a": 4.233, "c": 6.672}, "sites": [["Li", "1a", 0, 0, 0], ["Pa", "1b", 0, 0, 0.5], ["Pd", "2d", "1/3", "2/3", 0.1605], ["As", "2d", "1/3", "2/3", 0.7409]], "relaxed_in": "r²SCAN", "starting_structure": "a calculated one from the Alexandria database"}, "ground_state": {"method": "r²SCAN", "program": "our DFT code", "energy_above_hull_meV_per_atom": 0, "magnetic_order": "none"}, "notes_on_the_results": {"notes": ["The remaining notes are on the crystal's structure and ground state.", "In r²SCAN, a gap as narrow as this crystal's is often half the real one, or less."]}, "run_times": {"this_property": ["Our DFT code, r²SCAN single point with Bader charges (6 atoms, 450 k-points): 33 s on 4 vCPUs (Intel Xeon)."]}}